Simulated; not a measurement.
{"formula": "Sr2TiO4", "space_group": "I4/mmm", "property": "an insulator's quasiparticle gap, as photoemission measures it", "method": {"name": "G₀W₀, starting from the crystal as relaxed in r²SCAN", "program": "dft", "settings": {"start": "r²SCAN"}, "as_run": ["G₀W₀ from r²SCAN, by the DFT code, on the structure that r²SCAN relaxed in the DFT code, with the screening's full dependence on frequency and without spin–orbit coupling or phonons."], "by_quantity": ["band gap, least direct gap: G₀W₀ from r²SCAN"], "in_general": "One step of many-body perturbation theory corrects a starting functional's band edges for screened exchange and correlation. Excitons, phonons and spin–orbit coupling, which usually lower absorption edges, are left out. Started from r²SCAN it averaged 0.1 eV above 24 simple solids' measured gaps, and started from HSE06 0.3, scattering by 0.2. Those tests extrapolated the basis, where this calculation takes the DFT code's correction for it, and their errors needn't hold where compact d or f levels form a band edge. The DFT code calculates the quasiparticle levels. Our own scripts extrapolate them in k-points, apply the DFT code's correction for the incomplete basis, interpolate the corrections onto the crystal's denser bands, and for heavy atoms may estimate spin–orbit coupling from its effect in r²SCAN."}, "notes": ["G₀W₀ from r²SCAN, by the DFT code, on the structure that r²SCAN relaxed in the DFT code, with the screening's full dependence on frequency and without spin–orbit coupling or phonons."], "caution": "Some of these results are doubtful; see the notes after them.", "structure": {"cell": {"a": 3.889, "c": 12.586}, "sites": [["Sr", "4e", 0, 0, 0.3547], ["Ti", "2a", 0, 0, 0], ["O", "4c", 0, 0.5, 0], ["O", "4e", 0, 0, 0.1578]], "relaxed_in": "r²SCAN", "starting_structure": "a measured one from the Crystallography Open Database"}, "values": {"band_gap_by_G₀W₀_from_r²SCAN_in_eV": 3.79, "least_direct_gap_by_G₀W₀_from_r²SCAN_in_eV": 4.08, "excess_of_the_least_direct_gap_over_the_band_gap_by_G₀W₀_from_r²SCAN_in_eV": 0.28}, "notes_on_the_results": {"notes": ["Band gap by G₀W₀: 3.79 eV, indirect, from the zone-boundary point k = (0.5, 0.5, 0) to Γ. The least direct gap is 4.08 eV, at Γ. Here k is in the reciprocal axes of the conventional cell.", "In r²SCAN, G₀W₀'s two edge states lie 2.42 eV apart. The quasiparticles' weights Z are 0.74 at the top and 0.76 at the bottom.", "Convergence: 75 k-points, with the screening and the empty bands cut off at 100 eV, give an unconverged 3.90 eV between the final edge states. Extrapolating the mesh, from 32 and 75 points, changes that by −0.02 eV. The DFT code's own correction for the incomplete basis, taken from two further runs on that finer mesh, one without it and one with it and with the program's own choice of bands and screening cutoff, changes those states' separation by −0.08 eV. An edge lies between the mesh's points, where the correction is interpolated. The numerical error is about ±0.25 eV, mostly from the basis. That error's share from the basis isn't measured for this crystal, but is taken as 40% of the correction, and at least 0.25 eV.", "The compact d levels of Ti converge very slowly with the basis in GW, so where they form a band edge, the gap rests on the DFT code's correction for that basis, and may be off by a few tenths of an eV. But its accuracy isn't established for Ti, where the error may be larger. Spin–orbit coupling changes r²SCAN's gap by under 0.02 eV."], "on_the_method": {"caveats": ["The compact d levels of Ti converge very slowly with the basis in GW, so where they form a band edge, the gap rests on the DFT code's correction for that basis, and may be off by a few tenths of an eV. But its accuracy isn't established for Ti, where the error may be larger.", "An edge lies between the mesh's points, where the correction is interpolated. The numerical error is about ±0.25 eV, mostly from the basis. That error's share from the basis isn't measured for this crystal, but is taken as 40% of the correction, and at least 0.25 eV."], "uncertainty_of_the_calculation": {"band gap": "0.25 eV"}}}, "run_times": {"this_calculation": ["G₀W₀@r²SCAN quasiparticle energies with their ground state, 2 runs (7 atoms, 244 bands, 100 eV screening cutoff): 31 s (32 k-points) and 85 s (75 k-points) on 4 vCPUs (AMD EPYC).", "G₀W₀@r²SCAN quasiparticle energies without the basis correction, with their ground state (7 atoms, 75 k-points, 244 bands, 100 eV screening cutoff): 18 s on 4 vCPUs (Intel Xeon).", "G₀W₀@r²SCAN quasiparticle energies with the basis correction, with their ground state (7 atoms, 75 k-points, 174 bands, 101 eV screening cutoff): 19 s on 4 vCPUs (Intel Xeon).", "r²SCAN single point with band energies (7 atoms, 100 k-points, bands at 11 k-points): 3 s on 4 vCPUs (Intel Xeon).", "r²SCAN+SOC single point with band energies (7 atoms, 100 k-points, with a search for the band edges over many further k-points): 16 s on 16 vCPUs (Intel Xeon).", "Together these used 15 vCPU-minutes."]}}